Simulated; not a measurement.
{"formula": "Ru2AlSi", "space_group": "P4/mmm", "property": "Bader charges", "method": {"name": "r²SCAN, with Bader's analysis of the density", "program": "our DFT code", "known_error": "In our tests on over 100 crystals, our DFT code's and VASP's mean charges of an element differed by 0.01 e in the median, and by about 0.3 e at most, in perchlorates, where our DFT code's match a calculation with all the electrons."}, "notes": ["A Bader charge is not an oxidation state: in a salt it's usually smaller, and in an alloy it also counts how the atoms share the space.", "Our own script averages the atoms' charges, and gives any maximum of the density on a bond between two like atoms of a non-metal or metalloid to those atoms.", "Electrons between the atoms, as in an electride, count as an atom's unless the density has a maximum there."], "structure": {"cell": {"a": 2.934, "c": 5.906}, "sites": [["Ru", "2g", 0, 0, 0.2628], ["Al", "1c", 0.5, 0.5, 0], ["Si", "1d", 0.5, 0.5, 0.5]], "relaxed_in": "r²SCAN", "starting_structure": "a calculated one from the Open Quantum Materials Database"}, "values": {"mean_charges_e": {"Ru": -1.48, "Al": 2.11, "Si": 0.84}, "mean_basin_volumes_Å3": {"Ru": 18.3, "Al": 4.8, "Si": 9.5}}, "ground_state": {"method": "r²SCAN", "program": "our DFT code", "energy_above_hull_meV_per_atom": 0, "magnetic_order": "none"}, "run_times": {"this_property": ["Our DFT code, r²SCAN single point with Bader charges (4 atoms, 4,096 k-points): 17 s on 4 vCPUs (AMD EPYC)."]}}